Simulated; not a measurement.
{"formula": "C4H8K2N4NiO10", "space_group": "P2_1/c", "property": "surface energy and band edges", "of": {"face": "(1 1 -1)", "termination": "O (out of CHON), with half a plane of C2O2 at 0.83 Å, H2O2 at 1.14 Å, KHO2N at 1.41 Å, C at 1.56 Å, CHN (out of CHON) at 1.70 Å and KHO at 1.91 Å beneath it as cut"}, "method": {"name": "r²SCAN+U+rVV10 (U = 2.4 eV on Ni) on a slab, with HSE06 for the band edges that are marked so", "program": "dft", "known_error": "In our tests on ten faces, ionisation energies were on average 0.4 eV off in HSE06 and 0.8 in r²SCAN, and up to 1.1 and 1.7 too low (MgO), and seven faces' affinities 0.3 and 0.4 eV off on average, and up to 0.9 and 1.2; the surface energy is untested. No slab in those tests had a U."}, "notes": ["The band edges are the crystal's own, and leave out the face's states in the gap.", "The cut isn't flat, but goes round some atoms.", "With a U, the d or f electrons at a face may have several states, and no other was sought.", "The slab is bare and stoichiometric. A learned potential (PET-OMat) chose its cut and starting positions, from which r²SCAN+U+rVV10 relaxed it, with its middle held. A reconstruction may have been missed.", "The remaining notes are on the crystal's structure and ground state.", "In a compound of low-spin Fe, Co or Ni without moments, the gap in r²SCAN+U+rVV10 can be too wide as well as too narrow."], "caution": "Some of these results are doubtful; see the notes after them.", "structure": {"cell": {"a": 3.627, "b": 19.654, "c": 8.156, "beta": 104.91}, "sites": [["K", "4e", 0.0838, 0.2329, 0.6439], ["Ni", "2a", 0, 0, 0], ["C", "4e", 0.2347, 0.6325, 0.5653], ["C", "4e", 0.2724, 0.617, 0.3881], ["O", "4e", 0.0497, 0.5871, 0.7935], ["O", "4e", 0.1613, 0.5375, 0.1767], ["O", "4e", 0.3007, 0.6908, 0.6279], ["O", "4e", 0.3897, 0.6619, 0.3031], ["O", "4e", 0.3889, 0.1361, 0.4734], ["N", "4e", 0.1219, 0.578, 0.6334], ["N", "4e", 0.1574, 0.5549, 0.3426], ["H", "4e", 0.0789, 0.0111, 0.6699], ["H", "4e", 0.2937, 0.6029, 0.8769], ["H", "4e", 0.1978, 0.1002, 0.4384], ["H", "4e", 0.49, 0.142, 0.3712]], "relaxed_in": "r²SCAN+U+rVV10 (U = 2.4 eV on Ni)", "starting_structure": "a measured one from the Crystallography Open Database", "slab": {"atoms": 290, "thickness_A": 17.5, "surface_cell": {"a": 8.03, "b": 19.99, "gamma": 92.0}}}, "values": {"surface_energy_J_per_m2": 0.43, "ionisation_energy_eV": 5.22, "electron_affinity_eV": 2.62, "ionisation_energy_hse06_eV": 5.95, "electron_affinity_hse06_eV": 2.03, "gap_at_face_eV": 2.09, "filled_surface_states_above_valence_top_eV": 0.52, "tensile_surface_stress_averaged_over_directions_N_per_m": -0.1, "outer_atoms_move_out_from_slab_middle_A": {"O": -0.33}}, "ground_state": {"method": "r²SCAN+U+rVV10", "program": "dft", "energy_above_hull_meV_per_atom": 329, "magnetic_order": "none"}, "notes_on_the_results": {"notes": ["The band edges in HSE06 rest on its gap for the crystal, of 3.92 eV. If this gap lies between the filled and the empty d levels of Ni, HSE06 may overstate it, since in pyrite it sets such levels over 1 eV farther apart than GW does (Zhang and Jiang, 2021, Front. Chem. 9, 747972).", "The cut breaks 7.5 K–O (2.65 to 2.97 Å) bonds per nm², besides 1.2 K–O (3.18 Å) contacts and 2.5 H···O (1.64 Å) hydrogen bonds, for the two new faces together.", "Another cut of this face gives 0.37 J/m²."]}, "run_times": {"this_property": ["The learned potential PET-OMat, first guess at the structure, which DFT may not use (58 atoms): 27 s on 4 vCPUs (AMD EPYC).", "The learned potential PET-OMat, screening and relaxations of candidate slabs, 4 runs: from 8.1 min (at most 128 atoms, 1 face) to 23 min (at most 200 atoms, 6 faces) on 16 vCPUs (AMD EPYC), summing to 65 min.", "r²SCAN+U+rVV10 relaxation in a fixed cell, 8 runs (cell with vacuum): from 60 s (174 atoms, 2 k-points, 8 steps) to 3.5 min (290 atoms, 2 k-points, 6 steps) on 16 vCPUs, summing to 14 min.", "r²SCAN+U+rVV10 single point, 15 runs: from 9 s (58 atoms, 24 k-points) to 4.5 min (290 atoms, 6 k-points, cell with vacuum) on 16 vCPUs, summing to 20 min.", "r²SCAN+U+rVV10 single point with band energies, 6 runs: from 7 s (58 atoms, 18 k-points, bands at 1 k-point) to 12 min (290 atoms, 6 k-points, bands at 11 k-points, cell with vacuum) on 16 vCPUs, summing to 22 min.", "HSE06 single point with band energies (58 atoms, 24 k-points, bands at 2 k-points): 93 s on 32 vCPUs (Intel Xeon).", "HSE06 single point, 4 runs (cell with vacuum): from 2.1 min (116 atoms, 4 k-points) to 4.4 min (174 atoms, 2 k-points) on 16 vCPUs, summing to 12 min.", "Together these used 36 vCPU-hours.", "These runs were for 4 cuts of its faces together."]}}